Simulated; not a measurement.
{"formula": "TaNbNi4Ir2", "space_group": "Amm2", "property": "electric field gradients and quadrupole couplings", "method": {"name": "r²SCAN", "program": "our DFT code", "known_error": "These runs use's own PAW data, which differ from the ground state's."}, "notes": ["The gradients are for atoms at rest. Vzz is the tensor's principal value of largest size. A coupling is the size of eQVzz/h, for the isotope's tabulated quadrupole moment Q (Stone, IAEA, INDC(NDS)-0833, 2021). A site's number counts its element's sites in the structure's order.", "Spin–orbit coupling is left out, which can move the gradients at and beside Ta and Ir. In our tests it moved some heavy elements' by next to nothing, and Bi's in Bi₂Se₃ by over half."], "caution": "Some of these results are doubtful; see the notes after them.", "structure": {"cell": {"a": 4.263, "b": 5.408, "c": 9.107}, "sites": [["Ta", "2a", 0, 0, 0], ["Nb", "2b", 0.5, 0, 0.3288], ["Ni", "2a", 0, 0, 0.4992], ["Ni", "2b", 0.5, 0, 0.8259], ["Ni", "4e", 0.5, 0.2392, 0.5759], ["Ir", "4d", 0, 0.2403, 0.743]], "relaxed_in": "r²SCAN", "starting_structure": "a calculated one, made by putting other elements into a structure from the Materials Project or the Crystallography Open Database and relaxing it with the learned potential PET-OMat"}, "values": {"sites": {"Ta": {"Vzz_1e21_V_per_m2": -11.3, "asymmetry": 0.5, "isotope": "181Ta", "quadrupole_coupling_size_MHz": 868, "highest_NQR_line_MHz": 181}, "Nb": {"Vzz_1e21_V_per_m2": -8.84, "asymmetry": 0.81, "isotope": "93Nb", "quadrupole_coupling_size_MHz": 68.4, "highest_NQR_line_MHz": 10.8}, "Ni1": {"Vzz_1e21_V_per_m2": -0.66, "asymmetry": 0.41, "isotope": "61Ni", "quadrupole_coupling_size_MHz": 2.6, "highest_NQR_line_MHz": 1.34}, "Ni2": {"Vzz_1e21_V_per_m2": -2.43, "asymmetry": 0.1, "isotope": "61Ni", "quadrupole_coupling_size_MHz": 9.53, "highest_NQR_line_MHz": 4.77}, "Ni3": {"Vzz_1e21_V_per_m2": -2.65, "asymmetry": 0.44, "isotope": "61Ni", "quadrupole_coupling_size_MHz": 10.4, "highest_NQR_line_MHz": 5.35}, "Ir": {"Vzz_1e21_V_per_m2": 15.5, "asymmetry": 0.19, "Vzz_axis": "at 41° to its shortest bond (to Ni)", "isotope": "191Ir", "quadrupole_coupling_size_MHz": 306, "highest_NQR_line_MHz": 154}}}, "ground_state": {"method": "r²SCAN", "program": "our DFT code", "energy_above_hull_meV_per_atom": 15, "magnetic_order": "none"}, "notes_on_the_results": {"notes": ["By Löwdin's projections in our DFT code, Ir's d orbitals hold 7.98 electrons, and dxy + dx²−y² − (dxz + dyz)/2 − dz² is 0.00, with z along the axis of Vzz. These counts move charge from anions to cations, so they compare only between sites with like neighbours, and to about 0.03 electron. A positive imbalance makes Vzz more positive, but uneven p orbitals, which aren't counted, often outweigh it.", "The gradient at Ir is less sure than the known error says.", "The gradient at Ni1, Ni2 and Ni3 is less sure than the known error says. In our repeats of gradients over 0.3 × 10²¹ V/m² that passed our other checks, our DFT code's and VASP's sizes differed by over a quarter at 17 of 48 sites of Ni, against 4% of the sites of most other elements.", "At Ta, Nb, Ni1, Ni2 and Ni3, a coarser mesh of k-points may change the gradient by up to a quarter, or by 0.04 × 10²¹ V/m² where it is small.", "Where the asymmetry is near 1, Vzz's sign and axis say little."]}, "run_times": {"this_property": ["Our DFT code, r²SCAN single point with electric field gradients (8 atoms, 4,096 k-points): 1.7 min on 4 vCPUs (AMD EPYC).", "Our DFT code, r²SCAN single point with electric field gradients on a coarser k-mesh as a check (8 atoms, 1,872 k-points): 2.2 min on 4 vCPUs (Intel Xeon).", "Our DFT code, r²SCAN single point (8 atoms, 864 k-points): 90 s on 4 vCPUs (AMD EPYC).", "Together these used 22 vCPU-minutes."]}}